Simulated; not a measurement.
{"formula": "BiFeO3", "space_group": "P4mm", "property": "surface energy and band edges", "of": {"face": "(1 0 0)", "termination": "half a plane of BiO, with FeO2 at 1.86 Å beneath it as cut"}, "method": {"name": "r²SCAN+U (U = 2.5 eV on Fe) on a slab", "program": "dft"}, "notes": ["The cut leaves half of one plane on each side, and a face that ends in a whole plane can have very different values.", "With a U, the d or f electrons at a face may have several states, and no other was sought.", "The slab is bare and stoichiometric. A learned potential (PET-OMat) chose its cut and starting positions, from which r²SCAN+U relaxed it, with its middle held.", "The values leave out spin–orbit coupling.", "The remaining notes are on the crystal's structure and ground state.", "In our tests on oxides, the gap in r²SCAN with a U missed measured ones by 0.5 eV on average, and was about as often too wide as too narrow.", "With spin–orbit coupling a gap in r²SCAN+U is usually too narrow, so it needn't be nearer the real one than the gap without.", "r²SCAN+U can choose the wrong magnetic order, or give one to a crystal that really has none."], "caution": "Some of these results are doubtful; see the notes after them.", "structure": {"cell": {"a": 3.721, "c": 4.788}, "sites": [["Bi", "1a", 0, 0, 0], ["Fe", "1b", 0.5, 0.5, 0.4299], ["O", "1b", 0.5, 0.5, 0.8123], ["O", "2c", 0.5, 0, 0.2826]], "relaxed_in": "r²SCAN+U (U = 2.5 eV on Fe)", "starting_structure": "a calculated one from the Open Quantum Materials Database", "slab": {"atoms": 50, "thickness_A": 18.6, "surface_cell": {"a": 4.79, "b": 7.44, "gamma": 90.0}}}, "values": {"surface_energy_J_per_m2": null, "ionisation_energy_eV": null, "electron_affinity_eV": null}, "ground_state": {"method": "r²SCAN+U", "program": "dft", "energy_above_hull_meV_per_atom": 19, "magnetic_order": "antiferromagnetic"}, "notes_on_the_results": {"notes": ["More than 3.5 Å below the face, neighbouring atoms move 0.5 Å against each other as the slab relaxes, so it may no longer be a piece of this crystal. So its figures are unreliable, and none is given as a value.", "The cut breaks 11.2 Bi–O (2.30 Å) and 5.6 Fe–O (1.99 Å) bonds per nm², besides 11.2 Bi–O (2.78 Å) contacts, for the two new faces together.", "The remaining notes are on the crystal's structure and ground state.", "Another structure of this formula, a measured one (COD 2102909) in space group R3c, lies 15 meV per atom below the crystal."], "on_the_method": {"known_error": "None applies, since it gives no value."}}, "run_times": {"this_property": ["The learned potential PET-OMat, first guess at the structure, which DFT may not use (10 atoms): 9 s on 4 vCPUs (Intel Xeon).", "The learned potential PET-OMat, screening and relaxations of candidate slabs, 5 runs (at most 96 atoms): from 51 s (1 face) to 4.3 min (12 faces) on 16 vCPUs, summing to 11 min.", "r²SCAN+U single point, 6 runs (spin-polarised, cell with vacuum): from 12 min (50 atoms, 96 k-points) to 3.2 h (120 atoms, 35 k-points) on 32 vCPUs, summing to 9.6 h.", "r²SCAN+U single point, 5 runs (spin-polarised): from 21 s (10 atoms, 81 k-points) to 55 s (10 atoms, 108 k-points) on 4 vCPUs, summing to 3.0 min.", "r²SCAN+U single point, 11 runs (spin-polarised): from 43 s (10 atoms, 1,728 k-points) to 45 min (60 atoms, 9 k-points, cell with vacuum) on 16 vCPUs, summing to 94 min.", "r²SCAN+U relaxation in a fixed cell, 2 runs (12 k-points, spin-polarised, cell with vacuum): 5.8 min (30 atoms, 8 steps) and 27 min (50 atoms, 24 steps) on 16 vCPUs.", "r²SCAN+U single point with band energies (50 atoms, 15 k-points, bands at 29 k-points, spin-polarised, cell with vacuum): 4.8 min on 16 vCPUs (AMD EPYC).", "r²SCAN+U single point with band energies (10 atoms, 54 k-points, bands at 1 k-point, spin-polarised): 13 s on 4 vCPUs (AMD EPYC).", "r²SCAN+U single point, with its SCF unconverged (60 atoms, 64 k-points, spin-polarised, cell with vacuum): 28 min on 32 vCPUs (Intel Xeon).", "HSE06 single point with band energies (10 atoms, 54 k-points, bands at 2 k-points, spin-polarised): 44 s on 16 vCPUs (AMD EPYC).", "Together these used 362 vCPU-hours.", "These runs were for 6 cuts of its faces together."]}}